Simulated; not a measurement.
{"property": "segregation of a dopant, solute or vacancy to a planar fault", "host": "Ti", "host_structure": "hcp", "fault": "I2 stacking fault on (0 0 0 1)", "guest": "La on a site of Ti", "series": ["Guests on sites of Ti at the I2 stacking fault on (0 0 0 1) in hcp Ti"], "definition": "A segregation energy is that of the cell with the guest at a site, less that with it at the reference, 10.5 Å from the fault's middle. A negative one means that the fault binds the guest.", "method": "r²SCAN in our DFT code, with plane waves and PAW, in a fixed periodic cell of 120 sites, in which the faults lie 23 Å apart and the guest 10.2 Å from its images. The learned potential PET-MAD, which knows no charge, relaxed 15 starts, with the guest or its neighbours pushed off each site. r²SCAN relaxed every atom, from each ideal site, keeping each start's symmetry. The plane waves faded out smoothly about a cutoff of 360 eV, with Gaussian smearing of 0.2 eV, and energies are taken to zero width. It was relaxed on 3×3×1 k-points, and its energy is on 6×6×2. Our DFT code's search for lower electronic states ran on each final structure, on the coarser mesh, and included magnetic ones. PBEsol and RPBE repeated the main sites as single points on r²SCAN's structures, at 330 and 330 eV. The structures were scaled by 0.989 for PBEsol and 1.011 for RPBE, which brings the pure host to that functional's own volume. As one of a random few per cent, r²SCAN's single points were repeated in VASP 6.6.1, at 520 eV and from our DFT code's moments, on the coarser mesh and with our DFT code's change to the finer one added. There is no spin–orbit coupling, and no vibration or temperature. Neighbours are listed out to 3.51 Å, or to 1.22 times the nearest one's distance if that is more.", "known_errors": "No segregation energy has been checked directly. The changes that they imply in an intrinsic fault's energy missed their check against four measured alloys of Cu and Ag, with 5 to 10% of solute: all fell, as measured, but the median error was 75% (8 mJ/m²), and the three of Cu fell too far. Wider or longer cells, or denser k-meshes, moved the energies of ten substitutional solutes in nonmagnetic elemental metals by 0.005 eV (5%) on average, and at most by 0.02. Larger cells weren't tried in compounds. A search with three times the starts and no symmetry changed one of 13 cases drawn at random, none of them an interstitial, by over 0.01 eV. That was Ni in TiN, by 0.06, which can leave its site in several directions. A metal's expansion is an estimate, corrected by the finer mesh's stress and a guessed stiffness, and can differ by 0.05 Å from its relaxed structure's.", "segregation_energy_on_the_site_nearest_the_fault's_middle_eV": {"r2SCAN": -0.61, "PBEsol": -0.567, "RPBE": -0.485, "r2SCAN in VASP": -0.606}, "agreement": "The methods agree on the sign. They span 0.125, or 22% of their mean size.", "sites": [{"height_ang": -1.17, "segregation_energy_eV": {"r2SCAN": -0.61, "PBEsol": -0.567, "RPBE": -0.485, "r2SCAN in VASP": -0.606}, "r2SCAN": {"without_the_guest": {"stacking": "cubic", "neighbours_ang": "3 Ti at 2.888, 3 Ti at 2.895, 6 Ti at 2.936"}, "neighbours_ang": "3 Ti at 2.996, 6 Ti at 3.026, 3 Ti at 3.085", "move_off_the_site_ang": 0.09, "segregation_on_the_coarser_mesh_eV": -0.602}}, {"height_ang": -3.51, "segregation_energy_eV": {"r2SCAN": -0.099, "PBEsol": -0.104, "RPBE": -0.07, "r2SCAN in VASP": -0.099}, "r2SCAN": {"without_the_guest": {"stacking": "hexagonal", "neighbours_ang": "3 Ti at 2.883, 3 Ti at 2.888, 6 Ti at 2.936"}, "neighbours_ang": "6 Ti at 3.025, 6 Ti at 3.033", "move_off_the_site_ang": 0.01, "segregation_on_the_coarser_mesh_eV": -0.095}}, {"height_ang": -5.84, "segregation_energy_eV": {"r2SCAN": -0.043}, "r2SCAN": {"without_the_guest": {"stacking": "hexagonal", "neighbours_ang": "3 Ti at 2.868, 3 Ti at 2.883, 6 Ti at 2.936"}, "neighbours_ang": "3 Ti at 3.019, 6 Ti at 3.033, 3 Ti at 3.040", "move_off_the_site_ang": 0.03, "segregation_on_the_coarser_mesh_eV": -0.04}}, {"height_ang": -8.16, "segregation_energy_eV": {"r2SCAN": 0.008}, "r2SCAN": {"without_the_guest": {"stacking": "hexagonal", "neighbours_ang": "3 Ti at 2.868, 3 Ti at 2.876, 6 Ti at 2.936"}, "neighbours_ang": "3 Ti at 3.021, 7 Ti at 3.029, 2 Ti at 3.032", "move_off_the_site_ang": 0.02, "segregation_on_the_coarser_mesh_eV": 0.003}}, {"height_ang": -10.48, "role": "the reference", "stands_at_eV": 0.0, "r2SCAN": {"without_the_guest": {"stacking": "hexagonal", "neighbours_ang": "3 Ti at 2.871, 3 Ti at 2.876, 6 Ti at 2.936"}, "neighbours_ang": "5 Ti at 3.026, 7 Ti at 3.030", "move_off_the_site_ang": 0.0}}], "change_in_the_fault's_energy_for_each_percent_of_those_sites_mJ_per_m2": {"about": "It's an estimate for dilute guests spread at random, with no segregation. One part sums the energies on the 6 atomic planes of Ti nearest the fault, and is uncertain by about 1.0, from the reference alone. The other is from the fault's own stress, as each per cent changes the lattice by +0.249%, taken as alike along all axes.", "r2SCAN": -30.3, "its_parts": {"from_the_sites": -32.3, "from_the_lattice": 2.0}}, "relaxation_volume_at_the_reference_from_the_cell's_pressure_r2SCAN_ang3": 13.0, "clean_fault_r2SCAN": {"energy_mJ_per_m2": 343, "expansion_along_the_normal_ang": 0.08, "volume_for_each_site_ang3": 17.38}, "perfect_crystal_r2SCAN": {"space_group": "P6_3/mmc (194)", "unstrained_cell_to_which_the_indices_refer": {"a_ang": 2.936, "b_ang": 2.936, "c_ang": 4.639, "alpha": 90.0, "beta": 90.0, "gamma": 120.0}, "bulk_modulus_at_fixed_shape_and_sites_GPa": 117}, "structures_r2SCAN": {"about": "The atoms are those nearest the guest, in Å from it, with z along the fault's normal.", "cell_ang": [[8.808, -5.085, 0.0], [0.0, 10.17, 0.0], [-1.468, -0.848, 23.278]], "at_a_height_of_-1.17_ang": ["La 0.000 0.000 0.000", "Ti -1.610 -0.929 -2.349", "Ti 1.611 -0.930 -2.349", "Ti 0.000 1.860 -2.349", "Ti 1.523 2.611 0.110", "Ti 3.023 0.013 0.110", "Ti 1.499 -2.626 0.108", "Ti -1.525 2.611 0.108", "Ti -1.500 -2.626 0.109", "Ti -3.025 0.014 0.109", "Ti 0.005 -1.747 2.542", "Ti -1.510 0.878 2.542", "Ti 1.514 0.874 2.544", "Ti 2.866 1.655 -2.268", "Ti 0.000 -3.310 -2.268", "Ti -2.867 1.655 -2.268", "Ti -2.929 -1.691 2.432", "Ti 2.932 -1.688 2.430", "Ti 0.004 3.384 2.430", "Ti 0.001 0.000 -4.521", "Ti 4.420 -0.782 -2.277", "Ti 1.533 4.219 -2.277", "Ti 2.887 -3.438 -2.277", "Ti -1.533 4.219 -2.277", "Ti 4.397 2.539 0.027", "Ti 0.000 -5.078 0.026", "Ti -4.397 2.539 0.026", "Ti -1.474 -0.851 4.789", "Ti 1.480 -0.853 4.796", "Ti 0.001 1.708 4.796"], "at_the_reference": ["La 0.000 0.000 0.000", "Ti -1.570 -0.907 -2.420", "Ti 1.569 -0.907 -2.421", "Ti -0.001 1.812 -2.421", "Ti 1.568 -0.908 2.426", "Ti -0.002 1.811 2.426", "Ti 1.489 2.638 -0.001", "Ti 3.029 -0.030 -0.001", "Ti -1.572 -0.908 2.425", "Ti 1.537 -2.611 -0.001", "Ti -1.492 2.637 -0.001", "Ti -1.542 -2.611 -0.001", "Ti -3.032 -0.030 -0.001", "Ti 2.903 1.676 -2.341", "Ti 2.902 1.675 2.347", "Ti -0.001 -3.355 -2.341", "Ti -2.906 1.676 -2.341", "Ti -0.003 -3.355 2.348", "Ti -2.907 1.675 2.348", "Ti -0.003 -0.002 4.619", "Ti -0.002 -0.001 -4.622", "Ti 4.389 2.534 -0.001", "Ti -0.001 -5.071 0.000", "Ti -4.392 2.535 0.000", "Ti 4.423 -0.840 -2.339", "Ti 1.484 4.250 -2.339", "Ti 2.938 -3.413 -2.339", "Ti -1.487 4.251 -2.339", "Ti 2.935 -3.414 2.343", "Ti -1.489 4.249 2.343"]}, "run_times": ["r²SCAN relaxation of the perfect crystal, in our DFT code (2 atoms): 17 s on 8 vCPUs (AMD EPYC).", "r²SCAN relaxation of a fault, with single points of it and of the perfect crystal, in our DFT code (10 atoms): 127 s on 16 vCPUs (AMD EPYC).", "a search of a guest's sites and forms on the learned potential PET-MAD (120 atoms): 27 s on 16 vCPUs (Intel Xeon).", "r²SCAN runs of the wide cell without a guest, in our DFT code, 2 runs (120 atoms): 74 to 194 s each on 16 vCPUs (AMD EPYC).", "r²SCAN relaxation and single point of a guest at one site, in our DFT code, 5 runs (120 atoms): 738 to 947 s each on 32 vCPUs (AMD EPYC, AMD EPYC 9755).", "PBEsol search for the perfect crystal's volume, in our DFT code (2 atoms): 5 s on 8 vCPUs (AMD EPYC).", "PBEsol single points on r²SCAN's structures, in our DFT code, 3 runs (120 atoms): 564 to 660 s each on 16 vCPUs (AMD EPYC 9755, Intel Xeon).", "RPBE search for the perfect crystal's volume, in our DFT code (2 atoms): 7 s on 8 vCPUs (AMD EPYC).", "RPBE single points on r²SCAN's structures, in our DFT code, 3 runs (120 atoms): 603 to 1,310 s each on 16 vCPUs (AMD EPYC, Intel Xeon)."]}